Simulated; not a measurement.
{"formula": "AuInSn", "space_group": "P-1", "property": "electric field gradients and quadrupole couplings", "method": {"name": "r²SCAN", "program": "dft", "known_error": "These runs use's own PAW data, which differ from the ground state's."}, "notes": ["The gradients are for atoms at rest. Vzz is the tensor's principal value of largest size. A coupling is the size of eQVzz/h, for the isotope's tabulated quadrupole moment Q (Stone, IAEA, INDC(NDS)-0833, 2021).", "Spin–orbit coupling is left out, which can move the gradients at and beside Au, In and Sn. In our tests it moved some heavy elements' by next to nothing, and Bi's in Bi₂Se₃ by over half.", "The remaining notes are on the crystal's structure and ground state.", "r²SCAN puts grey tin, the reference for Sn, about 0.1 eV per atom too far below white tin, the metal (against the real difference in Mehl et al., arXiv:2010.07168). So a metal's formation energy can be about 0.1 eV too high for each Sn atom, as our fit to measured intermetallics also finds, with a wide scatter. That changes its energy above the hull only where elemental Sn is a competing phase."], "caution": "Some of these results are doubtful; see the notes after them.", "structure": {"cell": {"a": 4.362, "b": 5.325, "c": 7.022, "alpha": 78.22, "beta": 72.57, "gamma": 67.37}, "sites": [["Au", "2i", 0.1513, 0.3824, 0.3126], ["In", "2i", 0.4061, 0.7998, 0.3843], ["Sn", "2i", 0.1777, 0.7242, 0.9325]], "relaxed_in": "r²SCAN", "starting_structure": "a calculated one from the Alexandria database"}, "values": {"sites": {"Au": {"Vzz_1e21_V_per_m2": -6.18, "asymmetry": 0.56, "Vzz_axis": "at 45° to its shortest bond (to Sn)", "isotope": "197Au", "quadrupole_coupling_size_MHz": 81.7, "highest_NQR_line_MHz": 43.0}, "In": {"Vzz_1e21_V_per_m2": 8.88, "asymmetry": 0.78, "isotope": "115In", "quadrupole_coupling_size_MHz": 166, "highest_NQR_line_MHz": 26.2}, "Sn": {"Vzz_1e21_V_per_m2": -3.56, "asymmetry": 0.99}}}, "ground_state": {"method": "r²SCAN", "program": "dft", "energy_above_hull_meV_per_atom": 85, "magnetic_order": "none"}, "notes_on_the_results": {"notes": ["By Löwdin's projections in the DFT code, Au's d orbitals hold 9.61 electrons, and dxy + dx²−y² − (dxz + dyz)/2 − dz² is −0.01, with z along the axis of Vzz. These counts move charge from anions to cations, so they compare only between sites with like neighbours, and to about 0.03 electron. A positive imbalance makes Vzz more positive, but uneven p orbitals, which aren't counted, often outweigh it.", "The gradient at Au is less sure than the known error says. Those of linear gold(I) were 11 to 38% too small, and those of square-planar gold(III) up to 1.9 mm/s off, most of all where the measured one is near zero.", "At In and Sn, a coarser mesh of k-points may change the gradient by up to a quarter, or by 0.04 × 10²¹ V/m² where it is small.", "Where the asymmetry is near 1, Vzz's sign and axis say little.", "The remaining notes are on the crystal's structure and ground state.", "Started from a learned potential's guess instead, DFT relaxes the crystal into another form, with space group P-1 and 25.35 Å³ per atom, which is 37 meV per atom lower.", "Another structure of this formula, one from Alexandria in space group P4_2/mmc, lies 66 meV per atom below the crystal."]}, "run_times": {"this_property": ["r²SCAN single point with electric field gradients (6 atoms, 2,964 k-points): 63 s on 16 vCPUs (Intel Xeon).", "r²SCAN single point with electric field gradients on a coarser k-mesh as a check (6 atoms, 1,440 k-points): 40 s on 16 vCPUs (Intel Xeon).", "r²SCAN single point (6 atoms, 720 k-points): 22 s on 16 vCPUs (Intel Xeon).", "Together these used 33 vCPU-minutes."]}}